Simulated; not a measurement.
{"formula": "Ti2Br3Cl3", "space_group": "Pm", "property": "band gap", "method": {"name": "HSE06, without phonons or spin–orbit coupling", "program": "dft", "known_error": "In our tests on 44 magnetic insulators of 3d metals, HSE06 missed the measured gap, mostly an edge of absorption, by 0.7 eV on average, and was usually too wide."}, "notes": ["Whether the gap is direct is judged in the zone of the magnetic cell, which is twice as large as the crystal's primitive cell and folds its bands.", "HSE06 can hold up moments and open a false gap in a compound that is really a metal, as many with one d electron or a mixed valence are.", "The remaining notes are on the crystal's structure and ground state.", "r²SCAN+U+rVV10 can choose the wrong magnetic order, or give one to a crystal that really has none.", "A U can give moments to a compound with one d electron that really has none, as it does the metal SrVO₃, and VO₂, whose ions really pair."], "values": {"band_gap_eV": 2.47, "gap_type": "direct", "least_direct_gap_eV": 2.47, "sizes_of_the_largest_moments_within_atomic_spheres_μB": {"Ti": 0.74}}, "structure": {"cell": {"a": 6.317, "b": 6.028, "c": 6.444, "beta": 118.72}, "sites": [["Ti", "2c", 0, 0.2516, 0], ["Br", "1a", 0.0134, 0, 0.6836], ["Br", "1a", 0.3256, 0, 0.3173], ["Br", "1b", 0.6725, 0.5, 0.6811], ["Cl", "1a", 0.7027, 0, 0.0064], ["Cl", "1b", 0.3009, 0.5, -0.0026], ["Cl", "1b", 0.9877, 0.5, 0.2925]], "relaxed_in": "r²SCAN+U+rVV10 (U = 1.4 eV on Ti)", "starting_structure": "a calculated one from the Open Quantum Materials Database"}, "ground_state": {"method": "r²SCAN+U+rVV10", "program": "dft", "energy_above_hull_meV_per_atom": 28, "band_gap_eV": 1.59, "magnetic_order": "antiferromagnetic"}, "run_times": {"this_property": ["HSE06 single point with band energies (16 atoms, 18 k-points, bands at 6 k-points, spin-polarised): 26 s on 16 vCPUs (Intel Xeon)."]}}